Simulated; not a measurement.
{"formula": "PbHgBr4", "space_group": "C2/m", "property": "orbital make-up of the electronic states", "method": {"name": "r²SCAN+rVV10, with Löwdin's projections of the states", "program": "our DFT code", "known_error": "In our tests on 61 crystals, our DFT code and VASP agreed within 0.05 eV on a centre and 1 point on a share nine times in ten, but another choice of orbitals often changes a share by 10 to 60% of itself, and typically moves a centre by 0.1 eV, or by 0.3 for an early metal's d and 0.7 for a metal's p."}, "notes": ["Our DFT code projects the states on free atoms' orbitals, made orthogonal by Löwdin's method, and our own script averages over energy, so counts and shares are approximate.", "A shell's centre is the mean energy of the middle 80% of its filled states, over all its element's atoms, and its marks are the means around their 10% and 90% points. Its count includes its share of the bonds, so a formally empty shell has one too.", "Energies are from the valence-band top, and states are counted down to −17 eV. A shell may have gaps between its marks, so its centre is a mean and needn't be a level. Weight in a distant band can pull a mark far out, and the centre too.", "The shares of the highest filled and the lowest empty state are means over any states that are degenerate with them. Those within 0.3 eV can differ, since a flatter band nearby can outweigh that state.", "These states are calculated without spin–orbit coupling, which would split Br 4p, Hg 5d and Pb 6p."], "caution": "Some of these results are doubtful; see the notes after them.", "values": {"filled_shells": {"Pb 6s": {"electrons_per_atom": 2.0, "centre_eV": -6.46, "lower_mark_eV": -7.7, "upper_mark_eV": -0.4}, "Pb 6p": {"electrons_per_atom": 1.4, "centre_eV": null, "lower_mark_eV": null, "upper_mark_eV": -1.7}, "Hg 5d": {"electrons_per_atom": 10.0, "centre_eV": -5.78, "lower_mark_eV": -6.0, "upper_mark_eV": -4.8}, "Br 4p": {"electrons_per_atom": 5.4, "centre_eV": -1.79, "lower_mark_eV": -3.9, "upper_mark_eV": -0.5}}, "shares_within_0.3_eV_of_the_valence_band_top_percent": {"Br 4p": 82, "Pb 6s": 16, "Hg 5d": 1, "the rest": 1}, "shares_within_0.3_eV_of_the_conduction_band_bottom_percent": {"Br 4p": 37, "Pb 6p": 1, "the rest": 61}, "shares_of_the_highest_filled_state_percent": {"Br 4p": 82, "Pb 6s": 18, "the rest": 1}, "shares_of_the_lowest_empty_state_percent": {"Br 4p": 36, "the rest": 63}}, "structure": {"cell": {"a": 14.442, "b": 4.208, "c": 7.342, "beta": 119.67}, "sites": [["Pb", "2a", 0, 0, 0], ["Hg", "2d", 0, 0.5, 0.5], ["Br", "4i", 0.1288, 0, 0.7763], ["Br", "4i", 0.3691, 0, 0.6801]], "relaxed_in": "r²SCAN+rVV10", "starting_structure": "a calculated one, made by putting other elements into a structure from the Materials Project or the Crystallography Open Database and relaxing it with the learned potential PET-OMat"}, "ground_state": {"method": "r²SCAN+rVV10", "program": "our DFT code", "energy_above_hull_meV_per_atom": 46, "magnetic_order": "none"}, "notes_on_the_results": {"notes": ["Part of Pb 6p lies far down, among the s bands, which pull its lower mark down to −14.2 eV, and can pull its centre too, which comes out at −3.96 eV, so neither is given as a value.", "The rest of the states lies in shells that aren't named, such as most elements' outer s, or in no orbital, as between the atoms. At the conduction-band bottom it is so large that the named shells are a poor description. Most metals' empty p shells aren't projected on, so their neighbours' counts and shares take in part of that weight.", "The remaining notes are on the crystal's structure and ground state.", "Spin–orbit coupling narrows the gap in r²SCAN+rVV10 little, if at all. In our tests on such compounds of Pb, Bi or Po, that gap was typically 20 to 30% narrower than HSE06's, which may itself be too wide."]}, "run_times": {"this_property": ["Our DFT code, r²SCAN+rVV10 single point with density of states (6 atoms, 196 k-points, 1,764-point k-mesh for the density of states): 32 s on 16 vCPUs (Intel Xeon)."]}}